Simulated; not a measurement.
{"formula": "CaMo6Se8", "space_group": "R-3", "property": "relaxed structure and formation energy", "method": {"name": "r²SCAN", "program": "dft", "known_error": "On compounds other than oxides and halides in our tests, it missed measured formation enthalpies by 0.06 eV per atom and volumes by 1.6% on average. Its competing phases and elements may have used any of our builds. Put on one zero, their energies agreed within 0.13 meV per atom in nine of ten, but about one magnetic run in fifty ended in another state."}, "notes": ["A learned potential took the relaxation's first steps, and DFT finished it. No distortion of lower symmetry was looked for, except any that an order of spins or orbitals brings, so the crystal may be unstable against one.", "The hull is built from a list of measured and predicted phases of these elements, in the same method. Most of those were relaxed by a learned potential and then loosely by DFT, which in a few left the potential's cell as it was.", "In our tests the cohesive energies of 22 transition metals missed by 0.4 eV per atom on average, and a compound carries its elements' errors in proportion.", "The states at the Fermi level are averaged over about 0.1 eV.", "A label such as Se1 counts that element's sites, in the structure's order.", "The formation energy is relative to fcc Ca, bcc Mo and trigonal Se.", "Our list of phases has no other structure of this formula, so none was compared."], "structure": {"cell": {"a": 9.608, "c": 11.897}, "sites": [["Ca", "3a", 0, 0, 0], ["Mo", "18f", 0.0157, 0.1669, 0.4069], ["Se", "6c", 0, 0, 0.239], ["Se", "18f", 0.0017, 0.3736, 0.251]], "relaxed_in": "r²SCAN", "before_relaxation": {"source": "a calculated one from the Alexandria database", "space_group": "R-3", "cell": {"a": 9.616, "c": 11.956}, "sites": [["Ca", "3a", 0, 0, 0], ["Mo", "18f", 0.0175, 0.1697, 0.4059], ["Se", "6c", 0, 0, 0.2387], ["Se", "18f", 0, 0.3743, 0.2506]]}}, "values": {"formation_energy_eV_per_atom": -0.828, "energy_above_hull_meV_per_atom": 6, "cohesive_energy_eV_per_atom": 4.57, "band_gap_eV": 0.0, "states_at_fermi_level_per_eV_per_atom": 0.55, "unenhanced_sommerfeld_coefficient_mJ_per_K2_per_mol_of_atoms": 1.3, "density_g_per_cm3": 6.53, "volume_Å3_per_atom": 21.14, "magnetic_order": "none", "dimensions_of_bonding": 3, "is_polar": false, "nearest_neighbours_Å": {"Mo–Se": 2.52, "Ca–Se": 2.84}, "neighbours": {"Ca": "8 Se (2 at 2.84 and 6 at 3.20 Å, the nearest two 180° apart) [CaSe₈ cube]", "Mo": "5 Se at 2.52 to 2.77 Å and 4 Mo (2 at 2.66 and 2 at 2.69 Å)", "Se1": "3 Mo at 2.52 Å and 1 Ca at 2.84 Å", "Se2": "4 Mo (2 at 2.58, 1 at 2.65 and 1 at 2.77 Å) and 1 Ca at 3.20 Å"}, "lowest_mixture_of_other_formulas": [{"formula": "MoSe2", "space_group": "R3m", "share_of_atoms": 0.7, "formation_energy_eV_per_atom": -0.749, "structure_is_from": "the Materials Project"}, {"formula": "Mo", "share_of_atoms": 0.167}, {"formula": "CaSe", "space_group": "Fm-3m", "share_of_atoms": 0.133, "formation_energy_eV_per_atom": -2.324, "structure_is_from": "the Materials Project"}], "energy_above_that_mixture_meV_per_atom": 6}, "notes_on_the_results": {"notes": ["Through its 8 Se, Ca shares edges with 6 Mo, and corners with 18 Mo. Through its 5 Se, Mo shares edges with 1 Ca and 5 Mo, and corners with 3 Ca and 4 Mo (Mo–Se–Mo 123 to 134°).", "The relaxed crystal is itself among the listed phases, one built by analogy with a form of CaMo₆S₈.", "No lower state came from starting with parallel or opposed spins.", "Its Fermi level lies about 0.3 eV below a gap of about 1.3 eV, with 2 holes between them for every 15 atoms."]}, "run_times": {"relaxation_and_ground_state": ["The learned potential PET-MAD, first guess at the structure, which DFT may not use (15 atoms): 17 s on 4 vCPUs (AMD EPYC).", "r²SCAN single point, 3 runs (15 atoms): from 17 s (32 k-points, spin-polarised) to 23 s (128 k-points, light settings) on 4 vCPUs (Intel Xeon), summing to 62 s.", "r²SCAN single point, 9 runs: from 6 s (15 atoms, 108 k-points, spin-polarised, light settings) to 51 s (30 atoms, 4×4×4 k-mesh, spin-polarised, light settings) on 16 vCPUs, summing to 2.8 min.", "r²SCAN relaxation (15 atoms, 128 k-points, 7 steps): 34 s on 16 vCPUs (Intel Xeon).", "r²SCAN single point with band energies (15 atoms, 128 k-points, bands at 136 k-points): 28 s on 16 vCPUs (AMD EPYC).", "Together these used 67 vCPU-minutes."]}}